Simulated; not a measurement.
{"series": "the passivants of one O vacancy (at O249, a vacancy of O) in a stack of Hf₀.₅Zr₀.₅O₂/SiO₂ on Si(001), by the passivant", "what_changes": "the passivant", "about": "These values are gathered from the members' own records, and the series may have further members that aren't given here. A pair of members is compared in the methods that have both. The methods disagree on it if two put it in opposite orders, each by more than any stated margin, and it's otherwise too close to tell if one is within that margin. Signs are counted likewise. A percentage is null where the mean size is within the margin. Agreement between methods doesn't show that they're right.", "quantities": [{"quantity": "the binding energy against the free atoms or radicals, in eV, with the Fermi level at mid-gap in Si", "methods_and_checks": ["Plane-wave PAW DFT, with waves that fade out about a cutoff of 510 eV and end at 561, the one k-point (¼, ¼, ¼) and 0.01 eV of Gaussian smearing. The meta-GGA r²SCAN and the screened hybrid HSE06 each relaxed all the atoms, at a fixed lattice. The learned potential PET-MAD proposed the forms. Each defect is in its lowest held charge, and a group such as OH is whole unless a note says otherwise. A layer's band edges are calculated apart, in the same functional on a k-mesh, and lined up by the potential at its inner atoms. They are the bulk material's, and lack a thin layer's confinement, though a monolayer's are those of the lone sheet. A crystal's have r²SCAN's shift from spin–orbit coupling, which nothing else has, and a glass's lie in the tails of its bands. Against 10 measured activation energies of H₂'s reaction with dangling bonds and of the H's loss, with zero-point terms, HSE06 was 0.35 eV off on average (16% of their size). That missed our marks, but beat predicting no change between like cases. The others' mean misses were: HISS 0.36 eV (17%), r²SCAN 0.39 eV (18%). At the Si and Ge of a channel, its barriers counted from H₂ in the gas were on average 0.33 eV too low (21%), and its energies to free an H atom 0.48 eV too high (18%). Some of the measured barriers count from H₂ dissolved in the oxide, which could move that first error by 0.1 eV (6%) either way. Those are all in Si, SiGe, SiC or SiO₂, and no other material's, passivant's or step's energy was checked. r²SCAN's anharmonic X–H stretches were on average 2.6% from 12 measured ones, some of them on free surfaces. That failed our check, as it did no better between like cases than predicting no change. Against 10 measured levels of dangling bonds at Si and SiC under SiO₂, HSE06 was 0.58 eV off on average (28% of the gap). That failed our check, as it did no better between like cases than predicting no change. On Si its +1/0 levels were on average 0.31 eV too low (28%), and its 0/−1 levels 0.13 eV too high (12%). On SiC those of a C adatom over a second-layer C, which may not be the measured centre, were 2.01 eV too high (62%). Against 46 measured levels of main-group defects in bulk crystals, placed in the middle of such stacks' channels, HSE06 gave a value for 43, and was 0.13 eV off on average (7% of the gap). That missed our marks, but beat predicting no change between like cases. Against 24 measured levels of transition metals placed likewise, HSE06 was 0.18 eV off on average (13% of the gap). That passed our check. Against 9 measured levels in insulators, which are less surely assigned, HSE06 gave a value for 7, and was 0.54 eV off on average (8% of the insulator's calculated gap), mostly too low. That missed our marks, but beat predicting no change between like cases. Against 36 measured valence offsets at insulators, HSE06 was 0.73 eV off on average (36% of their size), mostly too low. That missed our marks, but beat predicting no change between like cases. HSE06's isotropic hyperfine couplings were a median of 22% from 9 measured ones. That missed our marks, but beat predicting no change between like cases. For Hf₀.₅Zr₀.₅O₂/SiO₂ on Si(001), the HSE06 barrier for holes from Si into amorphous SiO₂, as a mean over its interfaces, is 0.60 eV (13%) under the median of 4 laboratories' measurements. For Hf₀.₅Zr₀.₅O₂/SiO₂ on Si(001), the HSE06 barrier for electrons from the valence edge of Si into amorphous SiO₂, as a mean over its interfaces, is 0.63 eV (15%) under the median of 2 laboratories' measurements. "], "members": [{"member": "2 H", "note": "At mid-gap HSE06 has the charge +2 when bare, and 0 with the passivant. Bare: In HSE06's charge +2 a neighbouring O has moved into the vacant site and left its own, which makes another defect. So a level between such a charge and another joins two different defects. Bare: In HSE06's charge +2 the stack has rebonded well beyond the defect, and an atom over 5 Å away has moved by over 1 Å. Its energy and levels include that rearrangement. With the passivant: In HSE06 these atoms have left their sites in the clean stack, by up to 1.6 Å: in charge +1, Si269; in charge 0, O158, O264 and Si269. The energies and levels of such a charge include that rearrangement."}, {"member": "F", "note": "At mid-gap HSE06 has the charge +2 when bare, and +1 with the passivant. Bare: In HSE06's charge +2 a neighbouring O has moved into the vacant site and left its own, which makes another defect. So a level between such a charge and another joins two different defects. Bare: In HSE06's charge +2 the stack has rebonded well beyond the defect, and an atom over 5 Å away has moved by over 1 Å. Its energy and levels include that rearrangement. "}, {"member": "H", "note": "At mid-gap HSE06 has the charge +2 when bare, and +3 with the passivant. In HSE06's charge +3 the passivant has left the vacancy's neighbours, and bonds only to O264. The stack's own O158 lies within 1.2 Å of the vacant site, so that charge's energies and levels aren't those of an open vacancy. In HSE06's charge 0 the passivant has left the vacancy's neighbours, and bonds only to O221. That charge's energies and levels are those of the open vacancy with the passivant beside it. In HSE06's charge −1 the passivant has left the vacancy's neighbours, and bonds only to O221. That charge's energies and levels are those of the open vacancy with the passivant beside it. This site's other passivants may count from the higher form, so their energies needn't compare with these. Bare: In HSE06's charge +2 and +1 a neighbouring O has moved into the vacant site and left its own, which makes another defect. So a level between such a charge and another joins two different defects. Bare: In HSE06 these atoms have left their sites in the clean stack, by up to 2.0 Å: in charge +2 and +1, O200. The energies and levels of such a charge include that rearrangement. Bare: In HSE06's charge +2 and +1 the stack has rebonded well beyond the defect, and an atom over 5 Å away has moved by over 1 Å. Its energy and levels include that rearrangement. With the passivant: In HSE06 these atoms have left their sites in the clean stack, by up to 1.9 Å: in charge +3, O158 and O200. The energies and levels of such a charge include that rearrangement. With the passivant: In HSE06's charge +3, 0 and −1 the stack has rebonded well beyond the defect, and an atom over 5 Å away has moved by over 1 Å. Its energy and levels include that rearrangement. "}]}, {"quantity": "the energy that passivation takes up, in eV, with atoms exchanged with their elements and the Fermi level at mid-gap in Si"}, {"quantity": "the level +1/0 with the passivant, in eV over the valence edge of Si", "methods_and_checks": ["Plane-wave PAW DFT, with waves that fade out about a cutoff of 510 eV and end at 561, the one k-point (¼, ¼, ¼) and 0.01 eV of Gaussian smearing. The meta-GGA r²SCAN and the screened hybrid HSE06 each relaxed all the atoms, at a fixed lattice. The learned potential PET-MAD proposed the forms. Each defect is in its lowest held charge, and a group such as OH is whole unless a note says otherwise. A layer's band edges are calculated apart, in the same functional on a k-mesh, and lined up by the potential at its inner atoms. They are the bulk material's, and lack a thin layer's confinement, though a monolayer's are those of the lone sheet. A crystal's have r²SCAN's shift from spin–orbit coupling, which nothing else has, and a glass's lie in the tails of its bands. Against 10 measured activation energies of H₂'s reaction with dangling bonds and of the H's loss, with zero-point terms, HSE06 was 0.35 eV off on average (16% of their size). That missed our marks, but beat predicting no change between like cases. The others' mean misses were: HISS 0.36 eV (17%), r²SCAN 0.39 eV (18%). At the Si and Ge of a channel, its barriers counted from H₂ in the gas were on average 0.33 eV too low (21%), and its energies to free an H atom 0.48 eV too high (18%). Some of the measured barriers count from H₂ dissolved in the oxide, which could move that first error by 0.1 eV (6%) either way. Those are all in Si, SiGe, SiC or SiO₂, and no other material's, passivant's or step's energy was checked. r²SCAN's anharmonic X–H stretches were on average 2.6% from 12 measured ones, some of them on free surfaces. That failed our check, as it did no better between like cases than predicting no change. Against 10 measured levels of dangling bonds at Si and SiC under SiO₂, HSE06 was 0.58 eV off on average (28% of the gap). That failed our check, as it did no better between like cases than predicting no change. On Si its +1/0 levels were on average 0.31 eV too low (28%), and its 0/−1 levels 0.13 eV too high (12%). On SiC those of a C adatom over a second-layer C, which may not be the measured centre, were 2.01 eV too high (62%). Against 46 measured levels of main-group defects in bulk crystals, placed in the middle of such stacks' channels, HSE06 gave a value for 43, and was 0.13 eV off on average (7% of the gap). That missed our marks, but beat predicting no change between like cases. Against 24 measured levels of transition metals placed likewise, HSE06 was 0.18 eV off on average (13% of the gap). That passed our check. Against 9 measured levels in insulators, which are less surely assigned, HSE06 gave a value for 7, and was 0.54 eV off on average (8% of the insulator's calculated gap), mostly too low. That missed our marks, but beat predicting no change between like cases. Against 36 measured valence offsets at insulators, HSE06 was 0.73 eV off on average (36% of their size), mostly too low. That missed our marks, but beat predicting no change between like cases. HSE06's isotropic hyperfine couplings were a median of 22% from 9 measured ones. That missed our marks, but beat predicting no change between like cases. For Hf₀.₅Zr₀.₅O₂/SiO₂ on Si(001), the HSE06 barrier for holes from Si into amorphous SiO₂, as a mean over its interfaces, is 0.60 eV (13%) under the median of 4 laboratories' measurements. For Hf₀.₅Zr₀.₅O₂/SiO₂ on Si(001), the HSE06 barrier for electrons from the valence edge of Si into amorphous SiO₂, as a mean over its interfaces, is 0.63 eV (15%) under the median of 2 laboratories' measurements. "], "members": [{"member": "2 H", "note": "In HSE06 these two charges are never the lowest together. Bare: In HSE06's charge +2 a neighbouring O has moved into the vacant site and left its own, which makes another defect. So a level between such a charge and another joins two different defects. Bare: In HSE06's charge +2 the stack has rebonded well beyond the defect, and an atom over 5 Å away has moved by over 1 Å. Its energy and levels include that rearrangement. With the passivant: In HSE06 these atoms have left their sites in the clean stack, by up to 1.6 Å: in charge +1, Si269; in charge 0, O158, O264 and Si269. The energies and levels of such a charge include that rearrangement.", "HSE06": -1.38, "HISS": -1.39, "TASK": -1.87, "r²SCAN": -1.57}, {"member": "H", "note": "In HSE06 these two charges are never the lowest together. In HSE06's charge +3 the passivant has left the vacancy's neighbours, and bonds only to O264. The stack's own O158 lies within 1.2 Å of the vacant site, so that charge's energies and levels aren't those of an open vacancy. In HSE06's charge 0 the passivant has left the vacancy's neighbours, and bonds only to O221. That charge's energies and levels are those of the open vacancy with the passivant beside it. In HSE06's charge −1 the passivant has left the vacancy's neighbours, and bonds only to O221. That charge's energies and levels are those of the open vacancy with the passivant beside it. This site's other passivants may count from the higher form, so their energies needn't compare with these. Bare: In HSE06's charge +2 and +1 a neighbouring O has moved into the vacant site and left its own, which makes another defect. So a level between such a charge and another joins two different defects. Bare: In HSE06 these atoms have left their sites in the clean stack, by up to 2.0 Å: in charge +2 and +1, O200. The energies and levels of such a charge include that rearrangement. Bare: In HSE06's charge +2 and +1 the stack has rebonded well beyond the defect, and an atom over 5 Å away has moved by over 1 Å. Its energy and levels include that rearrangement. With the passivant: In HSE06 these atoms have left their sites in the clean stack, by up to 1.9 Å: in charge +3, O158 and O200. The energies and levels of such a charge include that rearrangement. With the passivant: In HSE06's charge +3, 0 and −1 the stack has rebonded well beyond the defect, and an atom over 5 Å away has moved by over 1 Å. Its energy and levels include that rearrangement. "}]}]}